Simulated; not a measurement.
{"formula": "Cs3TlCe2S6", "space_group": "C2/m", "property": "band gap", "method": {"name": "HSE06, without phonons or spin–orbit coupling, but for the values that name the coupling", "program": "dft", "known_error": "In our three tests on gaps that end in an empty f level, HSE06 without spin–orbit coupling lay 0 to 1.1 eV above the measured optical gap."}, "notes": ["The change that spin–orbit coupling makes to the gap is from HSE06 made self-consistent with it.", "Coordinates of k are in the reciprocal axes of the conventional cell.", "The remaining notes are on the crystal's structure and ground state.", "r²SCAN leaves the 4f electron of trivalent Ce at the Fermi level, which can make an insulator a metal. A partly filled 4f shell has several states in r²SCAN, and a calculation can end in one that is up to 0.1 eV per atom above the lowest."], "caution": "The crystal's structure or ground state is in some doubt; see the notes after the results.", "structure": {"cell": {"a": 19.914, "b": 4.211, "c": 9.39, "beta": 107.3}, "sites": [["Cs", "2a", 0, 0, 0], ["Cs", "4i", 0.3505, 0, 0.6659], ["Tl", "2c", 0, 0, 0.5], ["Ce", "4i", 0.3294, 0, 0.167], ["S", "4i", 0.1743, 0, 0.6462], ["S", "4i", 0.1817, 0, 0.0418], ["S", "4i", 0.4643, 0, 0.2456]], "relaxed_in": "r²SCAN+rVV10", "starting_structure": "a calculated one from the Alexandria database"}, "values": {"band_gap_eV": 1.33, "gap_type": "indirect", "valence_top_at": "zone-boundary point k = (0, 0, 0.5)", "conduction_bottom_at": "zone-boundary point k = (0.5, 0.5, −0.5)", "least_direct_gap_eV": 1.48, "least_direct_gap_at": "zone-boundary point k = (0, 0, 0.5)", "band_gap_with_spin_orbit_eV": 1.22, "least_direct_gap_with_spin_orbit_eV": 1.32}, "ground_state": {"method": "r²SCAN+rVV10", "program": "dft", "energy_above_hull_meV_per_atom": 34, "band_gap_eV": 0.57, "band_gap_with_spin_orbit_eV": 0.43, "magnetic_order": "none"}, "notes_on_the_results": {"notes": ["The coupling changes the ground state's gap by at most a third, and on average narrows its direct gaps by under a third of the least one, so the bands are taken not to be inverted by it.", "The remaining notes are on the crystal's structure and ground state.", "Its Ce comes out tetravalent, with no moment, which is doubtful in a compound without N, O, F or Cl: in our tests Ce was trivalent in all 30 such compounds that had a gap and a measured structure, though most of their formulas ask for that. So the real crystal, if it exists, may have moments on Ce, and then a narrower gap or none, whatever the method's usual error."]}, "run_times": {"this_property": ["HSE06 single point with band energies (12 atoms, 60 k-points, bands at 7 k-points): 4.6 min on 32 vCPUs (Intel Xeon).", "HSE06 single point with band energies, 2 runs (12 atoms, bands at 9 k-points): 1.9 min (25 k-points) and 2.6 min (15 k-points) on 16 vCPUs.", "HSE06+SOC single point with band energies (12 atoms, 25 k-points, bands at 3 k-points): 7.2 min on 32 vCPUs (Intel Xeon).", "Together these used 7.5 vCPU-hours."]}}